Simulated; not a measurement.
{"formula": "PuNi2", "space_group": "Fd-3m", "property": "surface energy and work function", "of": {"face": "(1 0 0)", "terminations": ["2 Ni, with Pu at 0.89 Å beneath it as cut", "Pu, with 2 Ni at 0.89 Å beneath it as cut"]}, "method": {"name": "r²SCAN on a slab", "program": "dft", "known_error": "In our r²SCAN tests on four faces of Fe and Ni, work functions were 0.25 to 1.0 eV too low, and Fe's mean surface energy matched measurement; other magnets' are untested."}, "notes": ["The slab was started in the crystal's magnetic order, and no other was tried at the face.", "Its f electrons can settle in other orbitals than the crystal's, which isn't checked directly. In our tests that moved a metal's surface energy by about 0.1 J/m², and made an oxide's far too high.", "The surface stress is rough: in our test on one face of a metal, it went from 0.8 to 1.9 N/m with the mesh and the thickness.", "The moments are sizes, for each element's outermost atoms, however deep those lie. Each is within a sphere whose radius is about 0.4 of its atom's shortest bond, so a change in that bond at the face changes the value by that alone.", "The cut breaks 39.8 Pu–Ni (2.94 Å), 15.9 Ni–Ni (2.51 Å) and 8.0 Pu–Pu (3.07 Å) bonds per nm², for the two new faces together.", "The slab's two sides differ, so its energy and stress are their means, and any pair of numbers is in the order of the terminations.", "The slab is bare and stoichiometric. A learned potential (PET-OMat) chose its cut and starting positions, from which r²SCAN relaxed it, with its middle held. A reconstruction may have been missed, and no other thickness was tried.", "The values leave out spin–orbit coupling.", "The remaining notes are on the crystal's structure and ground state.", "A partly filled 5f shell has several states in r²SCAN, and a calculation can end in one that is up to 0.1 eV per atom above the lowest, with another gap and another ranking of the magnetic orders. In our tests, r²SCAN's volumes for metals with moments on plutonium ran from 6% too small to 10% too large.", "The ground state's moments on plutonium are the spins alone, without the orbital moments that spin–orbit coupling brings. The real moments on plutonium, and their order, may be quite different, and in many such metals they vanish.", "DFT can miss strong correlation in the 5f bands of plutonium, so the real states at the Fermi level may be quite different.", "r²SCAN can give a metal moments that are too large, or that the real one lacks, and can choose the wrong order."], "caution": "Some of these results are doubtful; see the notes after them.", "values": {"mean_surface_energy_J_per_m2": 1.85, "work_function_eV": [3.85, 2.78], "mean_tensile_surface_stress_averaged_over_directions_N_per_m": 2.0, "outer_atoms_move_out_from_slab_middle_A": [{"Ni": -0.28}, {"Pu": 0.04}], "moment_within_spheres_of_topmost_atoms_μB": [{"Pu": 4.83}, {"Pu": 5.03}], "their_moment_within_spheres_in_the_crystal_μB": [{"Pu": 4.66}, {"Pu": 4.66}]}, "structure": {"origin_choice": 2, "cell": {"a": 7.092}, "sites": [["Pu", "8a", 0.125, 0.125, 0.125], ["Ni", "16d", 0.5, 0.5, 0.5]], "relaxed_in": "r²SCAN", "starting_structure": "a measured one from the Crystallography Open Database", "slab": {"atoms": 24, "thickness_A": 14.2, "surface_cell": {"a": 5.01, "b": 5.01, "gamma": 90.0}}}, "ground_state": {"method": "r²SCAN", "program": "dft", "energy_above_hull_meV_per_atom": 0, "magnetic_order": "antiferromagnetic"}, "notes_on_the_results": {"notes": ["The final run, on a finer mesh than the relaxation's, leaves forces of up to 0.14 eV/Å, so the moves are rough.", "Another cut of this face gives 1.69 J/m².", "Another cut of this face, which the learned potential puts about as low or lower, wasn't calculated to the end or failed a check.", "The remaining notes are on the crystal's structure and ground state.", "Learned potentials relaxed some other structures of this formula and put them higher, and DFT didn't calculate them, so one may still be lower.", "Relaxing the crystal in its magnetic order failed or led to another order, so its structure is not its own minimum.", "Spin–orbit coupling takes the ground state's density of states at the Fermi level from 0.51 to 0.80 per eV per atom. So large a change may come from a sharp peak, and is then unreliable."]}, "run_times": {"this_property": ["The learned potential PET-OMat, first guess at the structure, which DFT may not use (12 atoms): 15 s on 4 vCPUs (Intel Xeon).", "The learned potential PET-OMat, screening and relaxations of candidate slabs, 3 runs (at most 96 atoms): from 51 s (1 face) to 2.4 min (7 faces) on 16 vCPUs (AMD EPYC), summing to 4.5 min.", "r²SCAN relaxation in a fixed cell, with its SCF unconverged, 9 runs (spin-polarised, cell with vacuum): from 34 min (36 atoms, 40 k-points) to 3.5 h (60 atoms, 20 k-points) on 16 vCPUs (AMD EPYC), summing to 15 h.", "r²SCAN relaxation in a fixed cell, out of memory, 4 runs (spin-polarised, cell with vacuum): from 5 s (48 atoms, 36 k-points) to 15 s (60 atoms, 20 k-points) on 32 vCPUs (AMD EPYC), summing to 33 s.", "r²SCAN relaxation in a fixed cell, unfinished (36 atoms, 40 k-points, spin-polarised, cell with vacuum): 5.0 h on 32 vCPUs (AMD EPYC).", "r²SCAN relaxation in a fixed cell, 2 runs (spin-polarised, cell with vacuum): 26 min (24 atoms, 64 k-points, 5 steps) and 3.4 h (48 atoms, 32 k-points, 7 steps) on 16 vCPUs (AMD EPYC).", "r²SCAN single point, 2 runs (24 atoms, spin-polarised): 11 min (660 k-points) and 13 min (121 k-points, cell with vacuum) on 16 vCPUs (AMD EPYC).", "r²SCAN single point, 2 runs (spin-polarised): 4.3 min (12 atoms, 1,210 k-points) and 50 min (48 atoms, 66 k-points, cell with vacuum) on 32 vCPUs (AMD EPYC).", "r²SCAN single point, with its SCF unconverged, 2 runs (spin-polarised): 3.9 min (12 atoms, 1,210 k-points) and 20 min (24 atoms, 660 k-points) on 16 vCPUs (AMD EPYC).", "r²SCAN single point, out of memory (24 atoms, 660 k-points, spin-polarised): 5 s on 32 vCPUs (AMD EPYC).", "Together these used 498 vCPU-hours.", "These runs were for 7 cuts of its faces together."]}}